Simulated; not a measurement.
{"formula": "Mg2Pt", "space_group": "I4/mcm", "property": "orbital make-up of the electronic states", "method": {"name": "r²SCAN, with Löwdin's projections of the states", "program": "our DFT code", "known_error": "In our tests on 61 crystals, our DFT code and VASP agreed within 0.05 eV on a centre and 1 point on a share nine times in ten, but another choice of orbitals often changes a share by 10 to 60% of itself, and typically moves a centre by 0.1 eV, or by 0.3 for an early metal's d and 0.7 for a metal's p."}, "notes": ["Our DFT code projects the states on free atoms' orbitals, made orthogonal by Löwdin's method, and our own script averages over energy, so counts and shares are approximate.", "A shell's centre is the mean energy of the middle 80% of its filled states, over all its element's atoms, and its marks are the means around their 10% and 90% points. Its count includes its share of the bonds, so a formally empty shell has one too.", "Energies are from the Fermi level, and states are counted down to −12 eV. A shell may have gaps between its marks, so its centre is a mean and needn't be a level. Weight in a distant band can pull a mark far out, and the centre too.", "Densities of states are of both spins, and are converged to about 5%, except beside narrow peaks and in dips. Those at the Fermi level are averaged over about 0.1 eV, so beside a steep edge they take in its tail.", "These states are calculated without spin–orbit coupling, which would split Pt 5d."], "caution": "Some of these results are doubtful; see the notes after them.", "structure": {"cell": {"a": 6.306, "c": 5.647}, "sites": [["Mg", "8h", 0.1825, 0.6825, 0], ["Pt", "4a", 0, 0, 0.25]], "relaxed_in": "r²SCAN", "starting_structure": "a calculated one from the Materials Project"}, "values": {"filled_shells": {"Pt 5d": {"electrons_per_atom": 9.5, "centre_eV": -3.59, "lower_mark_eV": -4.8, "upper_mark_eV": -2.1}}, "states_at_the_fermi_level_per_eV_per_atom": 0.23, "mean_states_per_eV_per_atom_in_ranges_from_the_fermi_level": {"−1.5 to 0 eV": 0.31, "−0.3 to 0 eV": 0.23, "0 to 0.3 eV": 0.28, "0 to 1.5 eV": 0.31}, "shares_at_the_fermi_level_percent": {"Pt 5d": 13, "the rest": 87}, "states_at_the_fermi_level_per_eV_per_atom_of_its_element": {"Pt 5d": 0.089}}, "ground_state": {"method": "r²SCAN", "program": "our DFT code", "energy_above_hull_meV_per_atom": 0, "magnetic_order": "none"}, "notes_on_the_results": {"notes": ["Within 1.5 eV of the Fermi level the density of states, per eV and atom and averaged over about 0.1 eV, is highest (0.42) at +0.35 eV. Within 1.5 eV of the Fermi level it is lowest (0.18) at −0.05 eV.", "The rest of the states lies in shells that aren't named, such as most elements' outer s, or in no orbital, as between the atoms. At the Fermi level it is so large that the named shells are a poor description. Most metals' empty p shells aren't projected on, so their neighbours' counts and shares take in part of that weight."]}, "run_times": {"this_property": ["Our DFT code, r²SCAN single point with density of states (6 atoms, 9×9×9 k-mesh, 16×16×16 k-mesh for the density of states): 6 s on 16 vCPUs (AMD EPYC)."]}}